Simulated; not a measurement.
{"formula": "FeGeAsO", "space_group": "Pmc2_1", "property": "electric field gradients and quadrupole couplings", "method": {"name": "r²SCAN", "program": "dft", "known_error": "In our tests on 74 crystals, none a known magnet or with a U, 83 quadrupole couplings lay typically 10% from the measured ones, but small ones can be far off, and in four salts with nearly degenerate d orbitals Fe's Mössbauer splittings were mostly 1.6 to 3 times too large."}, "notes": ["The gradients are for atoms at rest. Vzz is the tensor's principal value of largest size. A coupling is the size of eQVzz/h, for the isotope's tabulated quadrupole moment Q (Stone, IAEA, INDC(NDS)-0833, 2021).", "The gradients are those of the magnetic state, whose order, uneven filling of the orbitals or slight distortion can give a site a gradient or an asymmetry that the structure's symmetry forbids. Where it makes a site's atoms differ, the largest is given. An NQR line leaves out the hyperfine field of that order, which would split it.", "The remaining notes are on the crystal's structure and ground state.", "r²SCAN can give a metal moments that are too large, or that the real one lacks, and can choose the wrong order."], "caution": "Some of these results are doubtful; see the notes after them.", "structure": {"cell": {"a": 3.892, "b": 5.976, "c": 5.807}, "sites": [["Fe", "2a", 0, 0.1368, 0], ["Ge", "2b", 0.5, 0.2805, 0.3945], ["As", "2b", 0.5, 0.3018, 0.8279], ["O", "2a", 0, 0.169, 0.344]], "relaxed_in": "r²SCAN", "starting_structure": "a calculated one from the Open Quantum Materials Database"}, "values": {"sites": {"Fe": {"Vzz_1e21_V_per_m2": 11.8, "asymmetry": 0.12}, "Ge": {"Vzz_1e21_V_per_m2": 9.22, "asymmetry": 0.51, "isotope": "73Ge", "quadrupole_coupling_size_MHz": 43.7, "highest_NQR_line_MHz": 7.13}, "As": {"Vzz_1e21_V_per_m2": -14.0, "asymmetry": 0.73, "Vzz_axis": "along a", "isotope": "75As", "quadrupole_coupling_size_MHz": 106, "highest_NQR_line_MHz": 57.3}, "O": {"Vzz_1e21_V_per_m2": 5.95, "asymmetry": 0.16, "isotope": "17O", "quadrupole_coupling_size_MHz": 3.68, "highest_NQR_line_MHz": 1.1}}}, "ground_state": {"method": "r²SCAN", "program": "dft", "energy_above_hull_meV_per_atom": 398, "magnetic_order": "antiferromagnetic"}, "notes_on_the_results": {"notes": ["By Löwdin's projections, As's p orbital along the axis of Vzz holds 1.44 electrons, and the two across it 1.18 each on average. These counts move charge from anions to cations, so they compare only between sites with like neighbours, and to about 0.03 electron. In our tests such counts followed large changes of a gradient, but not always those of about 10%.", "At Fe, Ge and O, a coarser mesh of k-points may change the gradient by up to a quarter, or by 0.04 × 10²¹ V/m² where it is small.", "The remaining notes are on the crystal's structure and ground state.", "Started from a learned potential's guess instead, DFT relaxes the crystal into another form, with space group Pmc2_1 and 16.50 Å³ per atom, which is 16 meV per atom lower, and which the energy above the hull doesn't count."]}, "run_times": {"this_property": ["r²SCAN single point with electric field gradients, 2 runs (16 atoms, spin-polarised): 48 s (350 k-points) and 1.7 min (672 k-points) on 16 vCPUs.", "r²SCAN single point (16 atoms, 360 k-points, spin-polarised): 63 s on 16 vCPUs (AMD EPYC).", "Together these used 57 vCPU-minutes."]}}